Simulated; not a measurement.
{"film": "amorphous InGaZnO₄ (cooled at 270 K/ps)", "defect": "one H in an oxygen vacancy", "method": "Plane-wave PAW DFT in VASP 6.6.1, with the potentials In_d, Ga_d_GW, Zn, O and H, at 450 eV, in a periodic amorphous cell of about 72 metal atoms, made self-consistent at the one k-point (¼, ¼, ¼). Each run begins with a rough one in PBEsol, which in a charged cell gives a BRMIX warning, as it starts from neutral atoms. Every run is a single point at a structure that r²SCAN relaxed in our DFT code, in a cell that a learned potential had quenched. A defect's structure is a minimum from a search about one site. It needn't be the lowest there, nor its charge the stable one. The cell has one defect for about 100 O, and a uniform background cancels any charge. Its O are matched to the perfect film's by the least movement, which also names any vacant site, and a distance from the defect is from the nearest of that site and its H. r²SCAN and LAK are meta-GGAs, and HSE06 is a screened hybrid. A hyperfine coupling, as ESR or ENDOR sees it, is between the cell's one unpaired electron and a nucleus, with the atoms at rest, scalar relativity and no spin–orbit coupling. It has an isotropic (Fermi contact) part and a dipolar one, and its principal values include both. The core's polarisation is included for O, and left out for the metals. The nuclear g-factors are 5.586 for ¹H, −0.758 for ¹⁷O, 1.231 for ¹¹⁵In, 1.344 for ⁶⁹Ga and 0.350 for ⁶⁷Zn, from PySCF's table. An atom's spin is that within its own sphere, so the atoms' spins add up to less than one, and H's small sphere holds only about 37% of a neutral H atom's. The spread is the share of the atoms over which the spin lies, by the participation ratio of their spins' sizes. The pattern's standard deviation is that in field of all the ESR lines together, resolved splittings included, from the couplings of all the cell's In, Ga and H, taken as those isotopes, over all directions, at a g of 2 and in a much greater field. It isn't one line's width, and where one nucleus gives most of it, ESR may see separate lines. In, Ga and Zn count as bonded to O within 2.65, 2.35 and 2.5 Å, and to H within 2.45, 2.2 and 2.25, and H to O within 1.3.", "film's_making": "The film is modelled by 8 cubic, periodic and stoichiometric cells of 168 atoms, with no surface and no hydrogen of their own. A learned potential cooled each from a melt, at 270 K/ps from 1,900 to 700 K, at no pressure. r²SCAN relaxed the cells to zero pressure, though a cube keeps a shear stress of about 1 GPa, and aged them: it put a vacancy (neutral, and +2) or a proton at each O, or a hydride beside each metal atom, relaxed, undid that and relaxed again, and kept any form that was over 0.04 eV lower with no O–O or metal–metal bond. A wider search can still find lower ones. A sputtered or ALD film isn't made so, and its structure may differ.", "known_errors": "Such a form is almost never the stable one, and many sites have none. Of about 2,100, 99% lay over the mean of the two neighbouring charges in HSE06, and a neutral H atom by 1.7 to 3.2 eV. In eight small radicals in r²SCAN, each element's largest principal values were on average within 3% of those of PySCF with all electrons. In another, whose spin lies in a p orbital of O, r²SCAN's isotropic part there was 50% too large, and HSE06's 4%. At a Zn with spin in its d shell, the core's term that is left out can exceed the isotropic coupling. In six defects' cells in r²SCAN, four k-points moved the largest isotropic coupling by at most 3%, though in three the gap closed, so a larger cell, which wasn't tried, might not hold the electron so. LAK's and HSE06's values are at r²SCAN's structure, and would differ at their own. No second code has repeated a film.", "lab_check": "Against the largest principal values at ten nuclei, of interstitial Zn in ZnSe, H in CaF₂, muonium in MgO and the radicals ZnH, GaO and InO, HSE06's median miss was 5%, with eight within 30%, which passes our bars of 15% and three quarters. r²SCAN's was 5%, and LAK's 6%. But the only Ga and In among them, in GaO and InO, were 46 and 68% too small in HSE06, 30 and 44% in r²SCAN, and 10 and 12% in LAK. We found no measured coupling of a vacancy, or in a film.", "series": "Hyperfine couplings: single H atoms in oxygen vacancies in amorphous InGaZnO₄ (cooled at 270 K/ps)", "cell": {"name": "cell 3, site 121", "atoms_with_no_defect": "In24 Ga24 Zn24 O96", "side_Å": 13.01, "film's_density_g/cm³": 5.75}, "charge": "0", "hydrogen_is": "H on metal", "metals_about_the_vacant_site_in_the_perfect_film": "In2Zn2", "atoms_within_4_Å_of_the_defect_or_described_below,_by_their_numbers_in_this_cell,_xyz_in_Å": "the vacant site: -0.10 -0.32 -0.08; H 167: 0.00 0.00 0.00; Zn 55: -0.53 0.79 1.46; In 14: 1.86 -0.41 0.09; In 2: -0.58 -2.47 -1.20; O 86: 1.49 -1.94 -1.64; Zn 60: -2.81 0.23 -0.66; O 129: -2.23 -1.33 -1.65; O 109: -2.45 0.66 1.29; O 163: 1.53 -2.09 1.44; O 142: 2.27 1.54 0.81; O 79: 0.78 0.40 2.94; O 97: 0.13 2.74 1.58; O 136: -2.16 1.82 -1.60; O 132: 0.80 2.73 -1.71; O 125: -0.15 0.54 -3.41; Ga 28: -0.70 2.14 -2.61; In 1: -0.40 -3.36 1.68; O 158: 3.02 0.54 -1.77; Zn 52: 1.30 3.37 0.04; In 4: 1.77 -0.25 -3.32; O 82: -1.50 -1.97 2.99; Ga 40: 1.54 2.10 2.75; Zn 49: 1.96 -1.24 3.17; Ga 38: -0.47 -2.89 -4.44", "electrons": "one more than O²⁻, OH⁻, H⁻ and H₂ need", "spin's_spread": {"r²SCAN": 0.039, "LAK": 0.037, "HSE06": 0.033}, "atom_with_the_most_spin_in_its_sphere": {"r²SCAN": "In 2", "LAK": "In 2", "HSE06": "In 2"}, "nuclei,_which_are_any_H_and_the_atoms_with_the_most_spin_or_contact_density": [{"nucleus": "¹H of atom 167", "neighbours_(and_how_many_O_each_metal_has)": "Zn at 1.74 Å (3 O), In at 1.91 Å (5 O); nearest O at 2.85 and 2.86 Å", "spin_in_s,_p_and_d": {"r²SCAN": "0.007 0.000 0.000", "LAK": "0.006 0.000 0.000", "HSE06": "0.006 0.000 0.000"}, "isotropic_coupling_MHz": {"r²SCAN": 25.9, "LAK": 25.3, "HSE06": 23.4}, "principal_values_MHz": {"r²SCAN": [23.9, 24.4, 29.5], "LAK": [23.3, 23.7, 28.8], "HSE06": [21.2, 21.6, 27.4]}}, {"nucleus": "¹¹⁵In of atom 2", "neighbours": "O at 2.06, 2.09 and 2.19 Å; nearest metal In at 3.02 Å", "from_the_defect_Å": 2.47, "in_the_perfect_film": "O at 2.04, 2.10, 2.15, 2.19 and 2.27 Å; nearest metal Ga at 3.21 Å", "moved_from_there_Å": 0.4, "spin_in_s,_p_and_d": {"r²SCAN": "0.143 0.100 0.004", "LAK": "0.153 0.107 0.000", "HSE06": "0.166 0.101 0.007"}, "isotropic_coupling_MHz": {"r²SCAN": 4487, "LAK": 4651, "HSE06": 4689}, "principal_values_MHz": {"r²SCAN": [4384, 4386, 4690], "LAK": [4540, 4542, 4870], "HSE06": [4579, 4581, 4907]}}, {"nucleus": "¹⁷O of atom 129", "neighbours_(and_how_many_O_each_metal_has)": "Ga at 1.84 Å (4 O), Zn at 1.94 Å (4 O), In at 2.06 Å (3 O)", "from_the_defect_Å": 2.83, "in_the_perfect_film": "Ga at 1.82 Å (4 O), Zn at 1.94 Å (4 O), In at 2.04 Å (5 O)", "moved_from_there_Å": 0.12, "spin_in_s,_p_and_d": {"r²SCAN": "0.006 0.069 0.000", "LAK": "0.006 0.072 0.000", "HSE06": "0.006 0.066 0.000"}, "isotropic_coupling_MHz": {"r²SCAN": -50.7, "LAK": -53.6, "HSE06": -51.1}, "principal_values_MHz": {"r²SCAN": [-36.4, -37.3, -78.4], "LAK": [-40.0, -40.8, -80.2], "HSE06": [-37.3, -38.1, -77.8]}}, {"nucleus": "¹⁷O of atom 86", "neighbours_(and_how_many_O_each_metal_has)": "Ga at 1.92 Å (4 O), In at 2.19 Å (3 O), In at 2.34 Å (5 O), In at 2.40 Å (6 O)", "from_the_defect_Å": 2.75, "in_the_perfect_film": "Ga at 1.90 Å (4 O), In at 2.19 Å (5 O), In at 2.23 Å (5 O), In at 2.36 Å (6 O)", "moved_from_there_Å": 0.22, "spin_in_s,_p_and_d": {"r²SCAN": "0.003 0.053 0.000", "LAK": "0.004 0.054 0.000", "HSE06": "0.004 0.053 0.000"}, "isotropic_coupling_MHz": {"r²SCAN": -30.1, "LAK": -32.3, "HSE06": -30.9}, "principal_values_MHz": {"r²SCAN": [-19.6, -19.9, -50.8], "LAK": [-22.3, -22.6, -51.9], "HSE06": [-20.2, -20.4, -52.1]}}, {"nucleus": "¹¹⁵In of atom 1", "neighbours": "O at 2.12, 2.18, 2.20, 2.21 and 2.32 Å; nearest metal Ga at 3.02 Å", "from_the_defect_Å": 3.52, "in_the_perfect_film": "O at 2.03, 2.11, 2.13, 2.18 and 2.29 Å; nearest metal Ga at 2.99 Å", "moved_from_there_Å": 0.18, "spin_in_s,_p_and_d": {"r²SCAN": "0.008 0.025 0.017", "LAK": "0.007 0.026 0.016", "HSE06": "0.012 0.027 0.016"}, "isotropic_coupling_MHz": {"r²SCAN": 213, "LAK": 174, "HSE06": 299}, "principal_values_MHz": {"r²SCAN": [172, 177, 291], "LAK": [130, 135, 256], "HSE06": [254, 258, 384]}}, {"nucleus": "⁶⁹Ga of atom 38", "neighbours": "O at 1.82, 1.82, 1.84 and 1.92 Å; nearest metal In at 3.01 Å", "from_the_defect_Å": 5.07, "in_the_perfect_film": "O at 1.80, 1.82, 1.84 and 1.94 Å; nearest metal In at 2.99 Å", "moved_from_there_Å": 0.08, "spin_in_s,_p_and_d": {"r²SCAN": "0.001 0.001 0.001", "LAK": "0.001 0.002 0.001", "HSE06": "0.001 0.001 0.001"}, "isotropic_coupling_MHz": {"r²SCAN": 28.5, "LAK": 27.4, "HSE06": 25.3}, "principal_values_MHz": {"r²SCAN": [26.8, 27.4, 31.2], "LAK": [25.6, 26.1, 30.4], "HSE06": [23.7, 24.2, 27.9]}}, {"nucleus": "¹¹⁵In of atom 14", "neighbours": "O at 2.11, 2.15, 2.18, 2.34 and 2.39 Å; H at 1.91 Å; nearest metal Ga at 2.99 Å", "from_the_defect_Å": 1.91, "in_the_perfect_film": "O at 2.09, 2.11, 2.12, 2.13 and 2.23 Å; nearest metal Zn at 2.95 Å", "moved_from_there_Å": 0.3, "spin_in_s,_p_and_d": {"r²SCAN": "-0.001 0.000 0.001", "LAK": "-0.001 0.000 0.000", "HSE06": "-0.001 0.000 0.001"}, "isotropic_coupling_MHz": {"r²SCAN": -14.7, "LAK": -12.5, "HSE06": -20.1}, "principal_values_MHz": {"r²SCAN": [-10.3, -16.7, -16.9], "LAK": [-7.9, -14.6, -14.8], "HSE06": [-15.9, -22.2, -22.2]}}], "ESR_pattern's_standard_deviation_mT": {"whole": {"r²SCAN": 461.2, "LAK": 477.9, "HSE06": 482.4}, "without_the_nucleus_that_adds_most": {"r²SCAN": 22.9, "LAK": 19.1, "HSE06": 31.5}}, "run_times": ["r²SCAN single point with spin, and hyperfine couplings, in VASP (168 atoms): 2,430 s on 16 vCPUs (AMD EPYC).", "LAK single point with spin, and hyperfine couplings, in VASP (168 atoms): 3,318 s on 16 vCPUs (AMD EPYC).", "HSE06 single point with spin, and hyperfine couplings, in VASP (168 atoms): 2,230 s on 32 vCPUs (AMD EPYC)."]}